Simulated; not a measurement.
{"formula": "LiCe(CN2)2", "space_group": "P2_1/m", "property": "electric field gradients and quadrupole couplings", "method": {"name": "r²SCAN", "program": "dft", "known_error": "In our tests on 74 crystals, none a known magnet or with a U, 83 quadrupole couplings lay typically 10% from the measured ones, but small ones can be far off, and in four salts with nearly degenerate d orbitals Fe's Mössbauer splittings were mostly 1.6 to 3 times too large."}, "notes": ["The gradients are for atoms at rest. Vzz is the tensor's principal value of largest size. A coupling is the size of eQVzz/h, for the isotope's tabulated quadrupole moment Q (Stone, IAEA, INDC(NDS)-0833, 2021). A site's number counts its element's sites in the structure's order.", "Spin–orbit coupling is left out, which can move the gradients at and beside Ce. In our tests it moved some heavy elements' by next to nothing, and Bi's in Bi₂Se₃ by over half.", "The gradients are those of the magnetic state, whose order, uneven filling of the orbitals or slight distortion can give a site a gradient or an asymmetry that the structure's symmetry forbids. Where it makes a site's atoms differ, the largest is given. An NQR line leaves out the hyperfine field of that order, which would split it.", "The remaining notes are on the crystal's structure and ground state.", "r²SCAN leaves the 4f electron of trivalent Ce at the Fermi level, which can make an insulator a metal. A partly filled 4f shell has several states in r²SCAN, and a calculation can end in one that is up to 0.1 eV per atom above the lowest.", "r²SCAN can choose the wrong magnetic order, or give one to a crystal that really has none."], "caution": "Some of these results are doubtful; see the notes after them.", "values": {"sites": {"Li": {"Vzz_1e21_V_per_m2": 0.14, "asymmetry": 0.58, "isotope": "7Li", "quadrupole_coupling_size_MHz": 0.136, "highest_NQR_line_MHz": 0.072}, "Ce": {"Vzz_1e21_V_per_m2": null}, "C1": {"Vzz_1e21_V_per_m2": -4.15, "asymmetry": 0.07}, "C2": {"Vzz_1e21_V_per_m2": -4.07, "asymmetry": 0.03}, "N1": {"Vzz_1e21_V_per_m2": 1.43, "asymmetry": 0.1, "Vzz_axis": "towards a neighbouring C", "isotope": "14N", "quadrupole_coupling_size_MHz": 0.708, "highest_NQR_line_MHz": 0.55}, "N2": {"Vzz_1e21_V_per_m2": 1.32, "asymmetry": 0.91, "Vzz_axis": "towards a neighbouring C", "isotope": "14N", "quadrupole_coupling_size_MHz": 0.654, "highest_NQR_line_MHz": 0.639}, "N3": {"Vzz_1e21_V_per_m2": 1.95, "asymmetry": 0.08, "Vzz_axis": "towards a neighbouring C", "isotope": "14N", "quadrupole_coupling_size_MHz": 0.963, "highest_NQR_line_MHz": 0.742}, "N4": {"Vzz_1e21_V_per_m2": 0.65, "asymmetry": 0.19, "Vzz_axis": "along c (towards a neighbouring C)", "isotope": "14N", "quadrupole_coupling_size_MHz": 0.32, "highest_NQR_line_MHz": 0.256}}}, "structure": {"cell": {"a": 5.421, "b": 3.719, "c": 10.104, "beta": 100.9}, "sites": [["Li", "2e", 0.0908, 0.25, 0.3541], ["Ce", "2e", 0.5234, 0.25, 0.8071], ["C", "2e", 0.7175, 0.25, 0.4715], ["C", "2e", 0.9233, 0.25, 0.1096], ["N", "2e", 0.1478, 0.25, 0.1585], ["N", "2e", 0.6962, 0.25, 0.0661], ["N", "2e", 0.7012, 0.25, 0.3474], ["N", "2e", 0.7465, 0.25, 0.5939]], "relaxed_in": "r²SCAN", "starting_structure": "a guess, made by putting other elements into another crystal's structure, and relaxing or resizing it with learned potentials"}, "ground_state": {"method": "r²SCAN", "program": "dft", "energy_above_hull_meV_per_atom": 0, "magnetic_order": "antiferromagnetic", "kind_of_order_is_decided_in_this_method": false}, "notes_on_the_results": {"notes": ["In 10²¹ V/m², Vzz comes out as +11.0 (asymmetry 0.53) at Ce. That isn't given as a value, since the f shell may be partly filled, and this calculation can't be relied on for which of its orbitals are filled.", "By Löwdin's projections, N1's p orbital along the axis of Vzz holds 1.33 electrons, and the two across it 1.41 each on average; N2's p orbital along the axis of Vzz holds 1.32 electrons, and the two across it 1.38 each on average; N3's p orbital along the axis of Vzz holds 1.32 electrons, and the two across it 1.44 each on average. These counts move charge from anions to cations, so they compare only between sites with like neighbours, and to about 0.03 electron. In our tests an imbalance of under 0.2 electron followed the gradient poorly.", "Where the asymmetry is near 1, Vzz's sign and axis say little.", "The remaining notes are on the crystal's structure and ground state.", "The magnetic order is undecided, since the states that were compared may fill their orbitals differently.", "In its magnetic order, a distortion strains the crystal by up to 0.4% and shifts atoms by up to 0.02 Å, which is averaged out in the structure that is given.", "Beside the open 4f shell of trivalent Ce, the gap in r²SCAN usually opens at the 4f levels, and one of this size was typically a third of HSE06's in our tests."]}, "run_times": {"this_property": ["r²SCAN single point with electric field gradients (32 atoms, 96 k-points, spin-polarised): 3.2 min on 16 vCPUs (Intel Xeon).", "r²SCAN single point (32 atoms, 96 k-points, spin-polarised): 4.5 min on 16 vCPUs (Intel Xeon).", "Together these used 2.0 vCPU-hours."]}}